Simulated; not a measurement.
{"formula": "Mg2Cd2TeSe3", "space_group": "C2", "property": "point defect", "of": {"defect": "Cd on Mg's site"}, "method": {"name": "r²SCAN+rVV10 supercell at one k-point, searched from several starting structures in PBEsol, corrected for its size, and set against HSE06's band edges", "program": "VASP 6.6.1, with our DFT code for the band edges and the permittivity, and pydefect 0.10.1 for the correction", "known_error": "This sort of defect wasn't checked systematically, but donors' levels deeper than 0.1 eV were 0.4 eV from measured ones on average, and anion vacancies' 0.6 eV; formation energies were 0.5 eV off for Schottky and Frenkel pairs, nearly all in halides, and a like calculation of neutral oxygen vacancies was 0.8 eV off."}, "notes": ["Charges from +2 to −2 were calculated, in a supercell of 48 atoms whose images lie 11.5 Å apart. There, at one mean-value k-point, away from Γ, VASP relaxed 15 defect structures with PBEsol, and then, with r²SCAN+rVV10, the best at each charge that the defect held. A relaxation stops, often at its first step in the second functional, once it is predicted to gain under 4 meV more in the first or 8 meV in the second, and that gain is counted. One that runs out of steps may have up to 50 meV left. The size correction (after Kumagai and Oba) uses a static permittivity of 8.2 to 8.3 by axis.", "An electron that might trap itself beside it wasn't sought. Only the nearest neighbours are listed, so longer bonds may be left out.", "The remaining notes are on the crystal's structure and ground state.", "The gap in r²SCAN+rVV10 is typically 20 to 30% too narrow, by our tests.", "With spin–orbit coupling a gap in r²SCAN+rVV10 is usually too narrow, so it needn't be nearer the real one than the gap without."], "caution": "Some of these results are doubtful; see the notes after them.", "values": {"host_band_gap_eV": 2.38, "stable_charges": [0], "transition_levels": [], "formation_energy_with_fermi_level_at_valence_band_top_eV": {"0": -0.12}, "formation_energy_with_fermi_level_in_mid_gap_eV": -0.12, "growth_for_these_energies": {"favours_the_defect": "most", "chemical_potentials_from_elements_at_0_K_eV": {"Cd": 0.0, "Mg": -1.49}, "in_equilibrium_with": ["the phases into which the crystal would decompose, in its place", "solid CdSe from the Materials Project", "solid MgSe from the Materials Project"]}}, "structure": {"cell": {"a": 13.672, "b": 6.128, "c": 6.129, "beta": 116.44}, "sites": [["Mg", "4c", 0.132, 0, 0.3975], ["Cd", "4c", 0.128, 0.4753, 0.8691], ["Te", "2a", 0, 0.7496, 0], ["Se", "2b", 0, 0.2245, 0.5], ["Se", "4c", 0.25, 0.2359, 0.2595]], "relaxed_in": "r²SCAN+rVV10", "starting_structure": "a calculated one from the Open Quantum Materials Database"}, "ground_state": {"method": "r²SCAN+rVV10", "program": "our DFT code", "energy_above_hull_meV_per_atom": 49, "magnetic_order": "none"}, "notes_on_the_results": {"notes": ["Its formation energy is below zero at every Fermi level, so either the crystal takes up this defect in bulk, or a competing phase that would limit it isn't listed.", "Aligned by the mean electrostatic potential, HSE06's valence-band top lies 0.28 eV below r²SCAN+rVV10's, and its conduction-band bottom 0.14 eV above r²SCAN+rVV10's, whose gap is 1.96 eV with the supercell's settings. These values leave out spin–orbit coupling, which narrows the ground state's gap by 0.15 eV. Unless it is said below, a deep level stays put while those edges move, so its depth changes by that edge's shift.", "The defect is neutral at every Fermi level, with no level in the gap.", "At a charge of 0, it has 3 Se at 2.66 Å and 1 Te at 2.81 Å, where Mg had 3 Se at 2.57 Å and 1 Te at 2.76 Å.", "These energies put the crystal 49 meV per atom above its competing phases of other formulas, so it is taken as level with them, which narrows the chemical potentials' range or fixes them.", "With the Fermi level at the valence-band top, the formation energy is 1.08 eV at a charge of +2. By these runs that charge is never stable, and in a larger cell the defect may not keep it."]}, "run_times": {"this_property": ["Our DFT code, r²SCAN single point, 2 runs (8 atoms): 8 s (36 k-points) and 30 s (200 k-points) on 4 vCPUs.", "Our DFT code, r²SCAN single point with band energies (8 atoms, 36 k-points, bands at 106 k-points): 9 s on 16 vCPUs (AMD EPYC).", "Our DFT code, r²SCAN single point with band energies, 2 runs (8 atoms): 8 s (75 k-points, bands at 4 k-points) and 13 s (36 k-points, bands at 5 k-points) on 4 vCPUs.", "Our DFT code, HSE06 single point (8 atoms, 48 k-points): 44 s on 16 vCPUs (AMD EPYC).", "Our DFT code, r²SCAN DFPT Γ-point phonons, permittivity and Born charges with their ground state (8 atoms, 72 k-points, 7×7×7 k-mesh for the density and further k-points of its own for the field's response): 2.6 min on 16 vCPUs (AMD EPYC).", "pydefect, finite-size charge corrections, 13 runs: 2 to 3 s each on 4 vCPUs (AMD EPYC), summing to 32 s.", "Its runs, timed or not, include those on the perfect crystal, and any on an element, but not those behind its hull of competing phases."]}}